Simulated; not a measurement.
{"series": "Loss of Me from GaMeₙF₃₋ₙ as a radical, in the gas", "what_changes": "the number of Me ligands, n", "about": "These values are gathered from the members' own records, and the series may have further members that aren't given here. A pair of members is compared in the methods that have both. The methods disagree on it if two put it in opposite orders, each by more than any stated margin, and it's otherwise too close to tell if one is within that margin. Signs are counted likewise. A percentage is null where the mean size is within the margin. Agreement between methods doesn't show that they're right.", "quantities": [{"quantity": "the reaction's enthalpy at 298 K, in kJ/mol", "methods_and_checks": ["Single points, in Gaussian bases, on PBE0-D3(BJ) structures, with shared vibrational and spin–orbit terms. CCSD(T) is in a triple-zeta basis, with MP2's correction to quadruple zeta. A member may never have been made. The check that follows covers only the members that are marked as within it. On 36 measured main-group bond enthalpies (nearly all to H, halogens or alkyls, and none of them to Ga or In), ωB97M-V is off by a mean of 10 kJ/mol (3.1%), and passes the marks that were set beforehand."], "members": [{"member": "GaMeF2", "ωB97M-V": 325.9, "PBE0-D3(BJ)": 317.2, "r²SCAN-D4": 301.7, "ωB97M(2)": 328.0, "CCSD(T)": 331.5}, {"member": "GaMe2F", "ωB97M-V": 314.6, "PBE0-D3(BJ)": 305.4, "r²SCAN-D4": 289.9, "ωB97M(2)": 318.9, "CCSD(T)": 318.5}, {"member": "GaMe3", "ωB97M-V": 317.3, "PBE0-D3(BJ)": 307.4, "r²SCAN-D4": 292.7, "ωB97M(2)": 321.5, "CCSD(T)": 319.2}], "agreement": {"margin": 4.0, "all methods": {"on_each_member's_sign": {"agree": 3, "disagree": 0}, "on_each_pair's_order": {"agree": 2, "disagree": 0, "too_close_to_tell": 1}}, "PBE0-D3(BJ) against ωB97M-V": {"on_each_member's_sign": {"agree": 3, "disagree": 0}, "on_each_pair's_order": {"agree": 2, "disagree": 0, "too_close_to_tell": 1}, "mean_difference": -9.27, "mean_absolute_difference_as_percent_of_the_mean_size": 2.9, "mean_absolute_difference_in_changes_between_members_as_percent_of_their_mean_size": 10.6}, "r²SCAN-D4 against ωB97M-V": {"on_each_member's_sign": {"agree": 3, "disagree": 0}, "on_each_pair's_order": {"agree": 2, "disagree": 0, "too_close_to_tell": 1}, "mean_difference": -24.5, "mean_absolute_difference_as_percent_of_the_mean_size": 7.7, "mean_absolute_difference_in_changes_between_members_as_percent_of_their_mean_size": 4.4}, "ωB97M(2) against ωB97M-V": {"on_each_member's_sign": {"agree": 3, "disagree": 0}, "on_each_pair's_order": {"agree": 2, "disagree": 0, "too_close_to_tell": 1}, "mean_difference": 3.53, "mean_absolute_difference_as_percent_of_the_mean_size": 1.1, "mean_absolute_difference_in_changes_between_members_as_percent_of_their_mean_size": 19.5}, "CCSD(T) against ωB97M-V": {"on_each_member's_sign": {"agree": 3, "disagree": 0}, "on_each_pair's_order": {"agree": 2, "disagree": 0, "too_close_to_tell": 1}, "mean_difference": 3.8, "mean_absolute_difference_as_percent_of_the_mean_size": 1.2, "mean_absolute_difference_in_changes_between_members_as_percent_of_their_mean_size": 32.7}}}, {"quantity": "the length of the bond that breaks, in Å", "methods_and_checks": ["Relaxed in PBE0-D3(BJ), in the DFT code. On 33 measured gas-phase bond lengths, PBE0-D3(BJ) is off by a mean of 0.009 Å (0.5%), and passes the marks that were set beforehand."], "members": [{"member": "GaMeF2", "PBE0-D3(BJ)": 1.922}, {"member": "GaMe2F", "PBE0-D3(BJ)": 1.941}, {"member": "GaMe3", "PBE0-D3(BJ)": 1.965}]}]}